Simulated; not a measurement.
{"formula": "Rh", "space_group": "Fm-3m", "property": "the elastic constants, and the bulk, shear and Young's moduli", "method": {"name": "small strains, starting from the crystal as relaxed in vdW-DF3-opt2", "program": "VASP 6.6.1", "run_in": "vdW-DF3-opt2", "as_run": ["VASP strained the relaxed crystal, in vdW-DF3-opt2."], "in_general": "The cell is strained slightly along each independent direction, its atoms are relaxed, and the elastic constants are read from the stresses, in the ground state's own method and magnetic order. The moduli are Hill's means for a dense polycrystal at 0 K. They say how a perfect crystal gives at first, and nothing of when it yields or breaks. Our DFT code, VASP or ABINIT gives the forces and stresses, and our own scripts fit the constants to them. Outside our DFT code they also relax the atoms, and they correct VASP's stress for its cutoff."}, "notes": ["VASP strained the relaxed crystal, in vdW-DF3-opt2."], "structure": {"cell": {"a": 3.805}, "sites": [["Rh", "4a", 0, 0, 0]], "relaxed_in": "vdW-DF3-opt2", "starting_structure": "a measured one from the Crystallography Open Database"}, "values": {"bulk_modulus_in_GPa": 277, "shear_modulus_in_GPa": 162, "Young's_modulus_in_GPa": 406}, "notes_on_the_results": {"notes": ["Elastic constants in GPa (atoms relaxed under strains of about 2%): C₁₁ = 439, C₁₂ = 197, C₄₄ = 196.", "A polycrystal, by Hill's mean: bulk modulus 277 GPa, shear modulus 162 GPa, Young's modulus 406 GPa, Poisson's ratio 0.26."]}, "run_times": {"this_calculation": ["The learned potential PET-OMat, finite-difference Hessian to precondition DFT's relaxation, 2 runs (1 atom): 1 s each on 4 vCPUs (Intel Xeon).", "VASP, vdW-DF3-opt2 relaxation in a fixed cell for the elastic constants, 2 runs (1 atom, 30×30×30 k-mesh, 1 step): 88 to 92 s each on 16 vCPUs (Intel Xeon).", "Together these used 48 vCPU-minutes."]}}